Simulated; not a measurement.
{"material": "amorphous Sn₂₈Ga₂₇In₂₇Zn₁₈ oxide", "nominal_atomic_percent": {"Ga": 10.59, "In": 10.59, "O": 60.78, "Sn": 10.98, "Zn": 7.06}, "how_its_cells_were_made": "The learned potential PET-MAD-S 1.6 cooled 6 melts of about 100 atoms (starting temperature 3500 to 4300 K) at 77 to 94 K/ps, with its pressure corrected to DFT's, to 45% of their starting temperature, and then to 300 K in a few ps. VASP, in r²SCAN+rVV10 without spin, then relaxed each glass's atoms and volume at 0 K. Springs kept the hot anions from pairing. So fast a quench leaves more disorder than a real glass has, and the composition may really crystallise or unmix.", "cell": "Number 3 of 6. One cell's values scatter about the glass's.", "atoms_in_the_cell": {"Ga": 11, "In": 11, "O": 62, "Sn": 11, "Zn": 7}, "structure": {"method": "A learned potential's quench, last relaxed in r²SCAN+rVV10 by our DFT code.", "cubic_cell_side_angstrom": 10.861, "positions_angstrom": {"Ga": [[1.5, 5.12, 9.73], [10.56, 4.07, 1.21], [4.51, 0.38, 3.66], [0.78, 6.87, 7.21], [5.68, 5.57, 2.16], [3.86, 7.2, 10.33], [6.8, 7.09, 10.61], [8.8, 8.16, 5.84], [8.6, 0.84, 6.02], [3.75, 8.02, 2.33], [7.52, 4.02, 0.56]], "In": [[1.8, 10.75, 2.44], [2.93, 3.35, 2.74], [8.89, 9.05, 10.84], [10.27, 10.12, 7.86], [9.49, 10.26, 3.16], [8.68, 2.97, 3.73], [5.36, 10.28, 10.12], [1.68, 1.77, 10.26], [1.15, 1.03, 5.18], [8.93, 1.49, 10.7], [3.42, 2.37, 7.64]], "O": [[2.37, 4.52, 4.59], [2.86, 1.34, 3.69], [5.65, 0.96, 0.52], [8.37, 0.95, 4.2], [2.39, 7.01, 3.07], [6.14, 10.12, 8.21], [0.15, 6.03, 8.8], [10.33, 8.13, 6.89], [9.44, 4.7, 2.75], [0.46, 5.2, 6.37], [7.27, 2.72, 9.99], [0.16, 0.77, 3.4], [3.8, 9.01, 9.7], [9.4, 3.57, 8.19], [5.6, 10.41, 4.92], [5.56, 1.75, 3.15], [2.01, 0.04, 0.46], [10.33, 1.18, 6.7], [4.74, 7.48, 3.87], [7.35, 5.13, 7.76], [1.49, 3.44, 8.86], [2.17, 7.22, 5.85], [5.66, 4.03, 0.91], [8.94, 6.21, 5.24], [3.57, 0.12, 7.01], [7.25, 3.7, 5.07], [8.62, 8.56, 3.99], [8.53, 10.77, 1.38], [4.53, 8.24, 6.65], [6.87, 6.04, 3.61], [1.81, 2.5, 6.41], [4.57, 4.62, 3.36], [0.08, 8.59, 10.64], [7.23, 5.9, 1.08], [9.4, 7.51, 1.48], [0.88, 3.68, 2.64], [10.33, 3.2, 5.07], [3.06, 2.95, 0.68], [8.33, 7.23, 9.5], [7.26, 1.53, 7.03], [1.57, 9.82, 5.37], [5.5, 6.87, 9.3], [4.99, 5.44, 6.13], [1.72, 8.29, 8.22], [3.77, 9.86, 2.62], [3.74, 1.33, 9.46], [2.43, 7.96, 0.64], [9.18, 4.6, 10.76], [3.11, 5.85, 9.34], [8.13, 2.63, 1.69], [0.86, 5.49, 0.6], [0.53, 9.08, 2.64], [4.94, 3.54, 8.7], [4.76, 6.94, 1.15], [4.79, 2.2, 6.07], [8.64, 9.94, 6.48], [6.75, 8.89, 0.11], [0.0, 6.66, 3.54], [9.09, 10.67, 9.5], [10.74, 2.39, 0.31], [1.13, 0.04, 8.81], [7.04, 7.62, 6.3]], "Sn": [[0.39, 4.82, 4.29], [2.83, 9.14, 6.79], [7.05, 5.59, 5.73], [3.58, 6.08, 4.73], [9.08, 5.46, 8.94], [5.57, 0.44, 6.71], [1.8, 9.4, 10.0], [0.61, 7.37, 1.46], [8.75, 6.64, 3.16], [4.86, 2.65, 10.58], [0.12, 3.29, 7.09]], "Zn": [[5.74, 8.5, 5.09], [7.23, 3.15, 8.06], [6.94, 1.05, 1.99], [4.84, 5.39, 8.15], [1.17, 8.14, 4.32], [6.03, 8.2, 7.91], [5.49, 3.14, 4.54]]}}, "density": {"method": "The volume that VASP's r²SCAN+rVV10 gave after the learned potential's quench.", "known_error": "It was 4% from the measured density (root mean square) in 45 oxide glasses and dense films.", "g_per_cm3": 6.2}, "thermal_conductivity": {"method": "Calculated by the harmonic theory of Allen and Feldman, in r²SCAN+rVV10 without spin, by our plane-wave PAW DFT code. That relaxed the cell's atoms again at its volume, to 0.003 eV/Å, and found its force constants by perturbation theory, at 500 eV and Γ. They were interpolated to 4×4×4 wavevectors, with the long-ranged forces of the Born charges. A mode's diffusivity sums its couplings to the others by the heat flux, and we gave that sum's delta function a Gaussian's standard deviation of 1 meV, which is four spacings of the lower half of the modes. The modes have Bose–Einstein statistics, and the structure is frozen at every temperature. Anharmonicity, the long free paths of sound waves, any electrons' heat and a film's interfaces are left out.", "known_error": "It usually reads low, and it failed its check on films. For about 55 bulk oxide glasses at room temperature, it gave a median 0.8 of the measured value, and 0.65 to 1.1 for eight in ten. About a quarter of those were measured as diffusivities, which we multiplied by our own heat capacities. For 19 oxide and nitride films the median was 0.8 too, but that range was 0.5 to 1.6, and it predicted the changes between one laboratory's films no better than assuming none. In–Zn and In–Ga–Zn oxides read 0.45 to 0.75, and no oxide of Hf or Zr could be checked. Other temperatures are nearly unchecked, and the cold values can be much lower still, as Si₃N₄'s was at 100 K.", "at_300_k_w_per_m_k": 0.79, "along_x_y_and_z_at_300_k_w_per_m_k": [0.828, 0.754, 0.789], "by_temperature_w_per_m_k": {"100 K": 0.437, "150 K": 0.576, "200 K": 0.673, "250 K": 0.742, "300 K": 0.79, "400 K": 0.85, "500 K": 0.882, "600 K": 0.902}}, "dielectric_response": {"method": "Perturbation theory in r²SCAN+rVV10 by our DFT code, on a shifted 2×2×2 mesh, with the ions' part from the harmonic modes at Γ. One soft mode can dominate that part in a cell.", "known_error": "These weren't themselves checked against measurements. In 356 oxide cells both constants were a median 2% above those of a method in VASP, whose static constant erred by about 25% against measured oxides. That one was 1.6 to 1.8 times too high for five of nine films with much La or Zr, and only 0.4 to 0.6 of the four highest measured constants, those of Nb₂O₅, SrTa₂O₆, LaLuO₃ and a bismuth borate.", "electronic_dielectric_constant": 4.17, "static_dielectric_constant": 13.7, "mean_born_charges_e": {"Ga": 2.99, "In": 3.25, "O": -2.07, "Sn": 4.0, "Zn": 2.2}}, "run_times": ["r²SCAN+rVV10 relaxation, perturbation theory with a field and Allen–Feldman sums in our DFT code (102 atoms): 834 s on 16 vCPUs (AMD EPYC)."]}